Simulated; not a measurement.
{"formula": "SrIrO4", "space_group": "Pbcm", "property": "Mössbauer parameters", "of": {"nucleus": "193Ir"}, "method": {"name": "r²SCAN", "program": "dft", "known_error": "These runs use the DFT code's usual PAW data, as the ground state did."}, "notes": ["The hyperfine field rests on the calculated magnetic order, leaves out its orbital and dipolar parts, which can be as large, and isn't given as a value. It has hardly been tested at this nucleus, and may be several times off.", "Spin–orbit coupling is left out, which can move the gradients at and beside Ir. In our tests it moved some heavy elements' by next to nothing, and Bi's in Bi₂Se₃ by over half.", "The gradients are those of the magnetic state, whose order, uneven filling of the orbitals or slight distortion can give a site a gradient or an asymmetry that the structure's symmetry forbids.", "The gradient at Ir depends on how its open d shell is filled, which spin–orbit coupling, left out here, can change. In our tests on four salts of Fe with nearly degenerate d orbitals, the splittings were mostly 1.6 to 3 times too large.", "The remaining notes are on the crystal's structure and ground state.", "A non-collinear magnetic order, of which none was calculated, may be lower.", "The ground state's band edges weren't searched for again with spin–orbit coupling, so its gap with that may be too wide. The ground state's two gaps alone don't show whether spin–orbit coupling has inverted the bands.", "Without a U, r²SCAN can turn an insulating oxide or halide with moments into a metal.", "The magnetic orders were compared without spin–orbit coupling, which is strong on Ir, and can change which is lowest.", "r²SCAN can give a metal moments that are too large, or that the real one lacks, and can choose the wrong order."], "caution": "The crystal's structure or ground state is in some doubt; see the notes after the results.", "structure": {"cell": {"a": 5.573, "b": 7.346, "c": 7.357}, "sites": [["Sr", "4d", 0.4783, 0.1868, 0.25], ["Ir", "4a", 0, 0, 0], ["O", "4c", 0.1391, 0.25, 0], ["O", "4d", 0.1157, 0.5266, 0.25], ["O", "8e", 0.3032, 0.5806, 0.5684]], "relaxed_in": "r²SCAN", "starting_structure": "a guess, made by putting other elements into another crystal's structure, and relaxing or resizing it with learned potentials"}, "values": {"sites": {"Ir": {"isomer_shift_mm_per_s": 0.44, "quadrupole_splitting_mm_per_s": -8.09, "Vzz_1e21_V_per_m2": -52.2, "asymmetry": 0.19, "Vzz_axis": "towards a neighbouring O", "contact_hyperfine_field_T": null}}}, "ground_state": {"method": "r²SCAN", "program": "dft", "energy_above_hull_meV_per_atom": 13, "magnetic_order": "antiferromagnetic"}, "notes_on_the_results": {"notes": ["The parameters are for atoms at rest. Velocities are for the γ ray of 73 keV. The splitting has the sign of eQVzz, for the ground level's tabulated quadrupole moment Q of +751 mb (Stone, IAEA, INDC(NDS)-0833, 2021).", "At Ir the calculation gives a contact hyperfine field of size 73.4 T.", "By Löwdin's projections in the DFT code, Ir's d orbitals hold 6.61 electrons, and dxy + dx²−y² − (dxz + dyz)/2 − dz² is −0.08, with z along the axis of Vzz. These counts move charge from anions to cations, so they compare only between sites with like neighbours, and to about 0.03 electron. A positive imbalance makes Vzz more positive, but uneven p orbitals, which aren't counted, often outweigh it.", "The isomer shift is against Ir metal, from the density at the nucleus by a straight line that is fitted to the measured shifts of 7 sites. So few sites make the known error itself unsure, and five of them are complex ions, which we calculated in salts of our own choice.", "The remaining notes are on the crystal's structure and ground state.", "Against the structure on which the magnetic orders were first compared, the lowest one's relaxation strains the crystal by up to 1.5%."]}, "run_times": {"this_property": ["r²SCAN single point with electric field gradients (48 atoms, 200 k-points, spin-polarised): 61 s on 16 vCPUs (Intel Xeon).", "r²SCAN single point with electric field gradients on a coarser k-mesh as a check (48 atoms, 90 k-points, spin-polarised): 1.7 min on 16 vCPUs (Intel Xeon).", "r²SCAN single point (48 atoms, 72 k-points, spin-polarised): 53 s on 16 vCPUs (AMD EPYC).", "Together these used 58 vCPU-minutes."]}}